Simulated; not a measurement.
{"formula": "MgCo2F6", "space_group": "R3", "property": "band gap and magnetic moments under pressure", "method": {"name": "r²SCAN+U (U = 2.3 eV on Co), from cells of slightly less and more volume with the shape and atoms relaxed, at 0 K", "program": "dft", "known_error": "In our tests of r²SCAN on nine mostly stiff crystals without moments, the gap's dE/d ln V was on average 1.0 eV from the measured one and its dE/dP 7 meV per GPa, though a soft crystal's error per GPa can be many times that, and those tests say nothing of a magnet's slopes."}, "notes": ["The remaining notes are on the crystal's structure and ground state.", "In our tests on five chlorides and bromides, the gap in r²SCAN with a U was up to 1.5 eV too narrow. We have tested no fluoride, whose gap may be several eV too narrow.", "r²SCAN+U can choose the wrong magnetic order, or give one to a crystal that really has none."], "values": {"gap_slope_with_pressure_meV_per_GPa": -22.3, "gap_slope_with_log_volume_eV": 1.56, "least_direct_gap_slope_with_log_volume_eV": 1.53, "log_moment_slope_with_log_volume": 0.02, "hydrostatic_bulk_modulus_GPa": 69.7}, "structure": {"cell": {"a": 5.224, "c": 13.947}, "sites": [["Mg", "3a", 0, 0, 0], ["Co", "3a", 0, 0, 0.3029], ["Co", "3a", 0, 0, 0.5052], ["F", "9b", 0.0275, 0.3444, 0.5808], ["F", "9b", 0.0648, 0.7131, 0.0706]], "relaxed_in": "r²SCAN+U (U = 2.3 eV on Co)", "starting_structure": "a calculated one from the Alexandria database"}, "ground_state": {"method": "r²SCAN+U", "program": "dft", "energy_above_hull_meV_per_atom": 90, "band_gap_eV": 3.66, "magnetic_order": "antiferromagnetic"}, "notes_on_the_results": {"notes": ["With 2% less and more volume (steps of 0.02 in ln V), and the shape and atoms relaxed, in the same magnetic order, the pressure changes by +1.44 and −1.35 GPa, which is a bulk modulus of 69.7 GPa. Each 1% of volume changes a by 0.29% and c by 0.41%.", "The r²SCAN+U gap changes by −32 meV when squeezed and by +30 meV when stretched, so dE/d ln V is 1.56 eV and dE/dP is −22.3 meV per GPa.", "The least direct gap changes by −32 meV when squeezed and by +29 meV when stretched, so its dE/d ln V is 1.53 eV and its dE/dP is −21.9 meV per GPa.", "The integral of the spin density's size, which is 0.66 μB per atom, changes by −0.03% when squeezed and by +0.03% when stretched, so d ln m/d ln V is 0.02."]}, "run_times": {"this_property": ["r²SCAN+U relaxation in a fixed cell, 5 runs (18 atoms, 196 k-points, spin-polarised): from 23 s (3 steps) to 35 s (5 steps) on 16 vCPUs (AMD EPYC), summing to 2.3 min.", "r²SCAN+U single point with band energies, 3 runs (18 atoms, 196 k-points, spin-polarised): from 16 s (bands at 27 k-points) to 24 s (bands at 33 k-points) on 16 vCPUs (AMD EPYC), summing to 56 s.", "Together these used 52 vCPU-minutes."]}}